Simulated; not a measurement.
{"subject": "Segregation of Cl in place of Ni to the Σ5 (210)[001] symmetric tilt boundary of NiAl (CsCl type)", "series": ["Guests in place of Ni at the Σ5 (210)[001] symmetric tilt boundary of NiAl (CsCl type), in which the guest changes", "Cl in place of Ni at the grain boundaries of NiAl (CsCl type), in which the boundary changes"], "method": "Plane-wave PAW r²SCAN, at a cutoff of 480 eV, with no spin–orbit coupling, zero-point energy or entropy. The periodic cell has 176 sites and one guest for every 0.73 nm² of the boundary, 8.6 Å from its images. Its size is fixed, and its second boundary, whose atoms are held, is 14.4 Å away. The learned potential PET-MAD proposed forms at the boundary from 39 starts. r²SCAN relaxed 6 of those forms, mostly the likeliest to be lowest. The perfect crystal, in a cell of 128 sites, was searched likewise. Throughout, the perfect crystal included, the guest replaces one Ni atom. It may prefer another sort of site, which isn't compared here. A guest beside a vacancy wasn't tried, and a large one may lie lower there. Relaxations ran to 0.015 eV/Å, looser than the program's default, on 5 k-points with a Gaussian smearing of 0.25 eV. Each energy is a single point on 27 k-points, at a smearing of 0.15 eV, with a search for lower electronic states, extrapolated to no smearing. In those the program solves a few k-points and interpolates to the rest, which isn't its default, and the search's trials take a coarser mesh. The other cells' meshes are about as dense. The other methods are such single points on r²SCAN's lowest structures, scaled to their own volume of NiAl: PBEsol (390 eV, lengths × 0.9993) and RPBE (390 eV, lengths × 1.0186). Neighbours are an element's atoms up to 1.25 times as far as its nearest. A segregation energy is a form's energy less that of the guest's lowest form in the perfect crystal, so a negative one means that the boundary binds it. Whether the guest would dissolve or precipitate isn't tested.", "known_errors": "In our tests on 6 cases in conducting compounds, twice the area moved the lowest segregation energy by 0.03 eV on average (3% of the mean size, and at most 0.05 eV), and the change in the work of separation by 0.02 eV on average (2% of the mean size, and at most 0.03 eV). Harder searches on other potentials found a form over 0.05 eV lower, in the bulk or at the boundary, in 1 of 20 random cases, and on the faces in 1 of 20. The wider cells were of NiAl, RuAl and TiN, the searches were in those, ZrN and TaN, and neither had a silicide or an antisite.", "lab_check": "Too few measurements could be compared to pass or fail our segregation energies in conducting compounds. Against the only one, a loosely measured free energy in NiAl, r²SCAN bound the guest too strongly, by 438% of the measured size.", "clean_boundary": {"method": "r²SCAN", "crystal": "CsCl type", "sigma": 5, "disorientation_deg": 36.87, "energy_J_m2": 1.189, "excess_volume_A": 0.34, "work_of_separation_J_m2": 3.28, "roomiest_hole_radius_A": 1.98, "roomiest_hole_radius_in_the_bulk_A": 1.6, "repeat_in_coincidence_cells": 1, "found_by": "A search of 932 trials on interatomic potentials, ranked by the learned PET-MAD, varied the grains' slide, the boundary's number of atoms and its repeat, at the crystal's composition. r²SCAN relaxed the lowest candidates, and this is the lowest of those that ended soundly, or the simplest that ties with it."}, "in_the_perfect_crystal": [{"form": "in place of Ni", "r²SCAN": {"site_without_the_guest": {"neighbours": "8 Al at a mean 2.48 Å and 6 Ni at a mean 2.86 Å", "Voronoi_volume_A3": 11.7}, "guest_to_neighbours_A": {"Al": [2.58, 2.58, 2.59, 2.59, 2.59, 2.59, 2.6, 2.6], "Ni": [2.97, 2.97, 2.98, 2.98, 2.99, 2.99]}, "guest_Voronoi_volume_A3": 13.3, "largest_move_of_the_host_A": 0.12, "guest_Bader_charge_e": -1.19}}], "at_the_boundary": [{"form": "in place of Ni, 0.8 Å from the plane", "such_places_per_nm2": 5.45, "r²SCAN": {"site_without_the_guest": {"neighbours": "7 Al at a mean 2.44 Å and 5 Ni at a mean 2.84 Å", "Voronoi_volume_A3": 12.1}, "guest_off_that_site_A": 0.86, "guest_to_neighbours_A": {"Al": [2.18, 2.35, 2.35]}, "guest_Voronoi_volume_A3": 15.5, "largest_move_of_the_host_A": 0.44, "guest_Bader_charge_e": -1.16, "segregation_energy_eV": -1.43}}, {"form": "in place of Ni, 0.3 Å from the plane", "such_places_per_nm2": 5.45, "r²SCAN": {"site_without_the_guest": {"neighbours": "6 Al at a mean 2.48 Å and 6 Ni at a mean 2.72 Å", "Voronoi_volume_A3": 12.1}, "guest_off_that_site_A": 0.65, "guest_to_neighbours_A": {"Ni": [2.26, 2.26], "Al": [2.32, 2.64, 2.64, 2.77]}, "guest_Voronoi_volume_A3": 14.2, "largest_move_of_the_host_A": 0.36, "guest_Bader_charge_e": -1.01, "segregation_energy_eV": -1.33}}, {"form": "in place of Ni, 1.5 Å from the plane (the roomiest site)", "such_places_per_nm2": 5.45, "r²SCAN": {"site_without_the_guest": {"neighbours": "8 Al at a mean 2.50 Å and 5 Ni at a mean 2.84 Å", "Voronoi_volume_A3": 12.1}, "guest_off_that_site_A": 1.12, "guest_to_neighbours_A": {"Al": [2.35, 2.35, 2.61, 2.62], "Ni": [2.46]}, "guest_Voronoi_volume_A3": 15.4, "largest_move_of_the_host_A": 0.61, "guest_Bader_charge_e": -1.15, "segregation_energy_eV": -1.25}}, {"form": "in place of Ni, 0.9 Å from the plane (the tightest site)", "such_places_per_nm2": 5.45, "r²SCAN": {"site_without_the_guest": {"neighbours": "6 Al at a mean 2.41 Å and 6 Ni at a mean 2.69 Å", "Voronoi_volume_A3": 11.3}, "guest_off_that_site_A": 0.73, "guest_to_neighbours_A": {"Ni": [2.13, 2.13], "Al": [2.55, 2.55, 2.64, 2.64, 2.94, 2.98, 2.99, 3.05]}, "guest_Voronoi_volume_A3": 13.3, "largest_move_of_the_host_A": 0.26, "guest_Bader_charge_e": -0.98, "segregation_energy_eV": -0.97}}, {"form": "in place of Ni, 2.7 Å from the plane", "such_places_per_nm2": 5.45, "r²SCAN": {"site_without_the_guest": {"neighbours": "8 Al at a mean 2.51 Å and 6 Ni at a mean 2.82 Å", "Voronoi_volume_A3": 11.9}, "guest_off_that_site_A": 0.46, "guest_to_neighbours_A": {"Ni": [2.24, 2.68], "Al": [2.57, 2.57, 2.61, 2.61, 2.74, 2.74, 2.9, 2.9]}, "guest_Voronoi_volume_A3": 13.7, "largest_move_of_the_host_A": 0.43, "guest_Bader_charge_e": -1.01, "segregation_energy_eV": -0.54}}], "lowest_form": {"segregation_energy_eV": {"r²SCAN": -1.43, "PBEsol": -1.09, "RPBE": -1.19}, "agreement": "The methods agree on the sign. In r²SCAN, PBEsol and RPBE the boundary binds the guest. They span 0.34 eV, or 24% of the largest."}, "cohesion": {"method": "The cell is parted at the weakest cut that was found for the clean boundary (others may be as weak) by 13 Å of vacuum, with a dipole correction, and relaxed. The change in the work of separation is the guest's energy on the faces less that in its lowest form at the boundary (Rice and Wang's measure), so a positive one strengthens it and a negative one embrittles it. This is ideal brittle parting, with no plasticity, and it matters only as far as the guest gathers there. r²SCAN relaxed 3 of the potential's forms on the faces.", "lab_check": "Too few measurements could be compared to pass or fail our changes to cohesion in conducting compounds. r²SCAN had the right sign for 0 of 2 guests that mechanical tests find to strengthen NiAl's boundaries, or for 2 of 2 with the guest left where the cut finds it. No other compound was checked.", "doubts": ["Some of these results are doubtful; see the notes after them."], "with_the_guest_in_its_lowest_form_on_or_just_under_either_face": {"form": "1.6 Å beyond the outermost plane of a face that ends in Al and Ni, with one Ni site left empty 2.5 Å away", "r²SCAN": {"site_without_the_guest": {"neighbours": "4 Al at a mean 2.39 Å and 4 Ni at a mean 2.82 Å"}, "guest_off_that_site_A": 2.46, "guest_to_neighbours_A": {"Al": [2.27], "Ni": [2.28]}, "largest_move_of_the_host_A": 0.18, "guest_Bader_charge_e": -0.76, "change_in_work_function_eV": 0.23, "segregation_energy_eV": -6.25}, "change_in_work_of_separation_eV_per_guest": {"r²SCAN": -4.82, "PBEsol": -4.47, "RPBE": -4.36}, "at_this_coverage": {"r²SCAN": {"J_m2": -1.05, "percent_of_the_clean_work": -32.1}}, "agreement": "The methods agree on the sign. In r²SCAN, PBEsol and RPBE it lowers the work of this parting, which may not be the easiest. They span 0.46 eV, or 10% of the largest."}, "with_the_guest_left_where_that_cut_finds_it": {"form": "2.1 Å beyond the outermost plane of a face that ends in Al, with one Ni site left empty on the other face", "r²SCAN": {"site_without_the_guest": {"neighbours": "6 Al at a mean 2.46 Å and 5 Ni at a mean 2.86 Å"}, "guest_to_neighbours_A": {"Al": [2.15]}, "largest_move_of_the_host_A": 0.17, "guest_Bader_charge_e": -0.85, "change_in_work_function_eV": 0.62, "segregation_energy_eV": -5.36}, "change_in_work_of_separation_eV_per_guest": {"r²SCAN": -3.93, "PBEsol": -3.51, "RPBE": -3.74}, "at_this_coverage": {"r²SCAN": {"J_m2": -0.86, "percent_of_the_clean_work": -26.2}}, "agreement": "The methods agree on the sign. In r²SCAN, PBEsol and RPBE it lowers the work of this parting, which may not be the easiest. They span 0.42 eV, or 11% of the largest."}, "notes_on_the_results": {"doubts": ["A form on the faces that relaxed about 0.1 eV lower isn't counted, since in it the guest and another defect lie apart.", "In r²SCAN, on the faces, the cell without the guest is magnetic, which may be an artefact."]}}, "structure": {"about": "The lowest form at the boundary, relaxed in r²SCAN, in Å, from the guest outwards. The boundary is normal to z.", "cell": [[5.728, 6.404, 0.0], [-5.728, 6.404, 0.0], [0.0, 0.0, 28.848]], "atoms": "Cl 0.00 0.00 0.00; Al 0.01 -0.93 1.97; Al -1.60 1.72 0.09; Al 1.62 1.70 0.08; Al -1.43 0.30 -2.63; Al -1.40 -2.28 -1.38; Al 1.45 0.30 -2.63; Al 1.41 -2.28 -1.38; Ni 0.01 2.28 -2.01; Ni -2.95 -0.36 -0.78; Ni 2.96 -0.36 -0.78; Ni 0.01 -3.12 0.52; Al -2.88 -0.74 1.63; Al 2.89 -0.74 1.63; Al 0.01 1.89 2.84; Ni 0.02 3.41 0.45; Ni 0.01 -1.63 -3.30; Ni -1.46 -0.01 3.58; Ni 1.47 -0.01 3.58; Ni -1.47 -2.61 2.51; Ni 1.48 -2.62 2.52; Ni -2.68 -2.88 0.45; Ni 2.68 -2.88 0.45; Ni -2.86 2.16 -1.93; Ni 2.88 2.16 -1.94; Al -2.85 1.86 2.79; Al 2.86 1.86 2.79; Al -4.30 1.44 0.10; Al 4.32 1.44 0.09; Al -1.44 4.12 -1.31; Al 1.46 4.12 -1.32; Ni 0.01 0.95 -4.48; Ni -2.84 -1.62 -3.24; Ni 2.86 -1.62 -3.24; Ni 0.01 -4.23 -1.91; Ni -1.43 3.79 2.42; Ni 1.45 3.79 2.43; Al 0.01 -1.98 4.34; Al -1.44 2.86 -3.89; Al 1.46 2.86 -3.89; Al -4.30 0.29 -2.64; Al 4.32 0.29 -2.64; Al 0.00 -4.52 2.79; Ni -2.86 0.94 -4.53; Ni 2.88 0.94 -4.53; Al -1.42 -3.57 -3.88; Al 1.44 -3.57 -3.88; Al -1.43 -0.98 -5.19; Al 1.45 -0.98 -5.19; Al -2.89 -1.94 4.27; Al 2.90 -1.94 4.27; Al 0.01 0.62 5.48; Ni -4.31 -0.02 3.53; Ni 4.32 -0.02 3.52; Ni -1.43 2.49 4.82; Ni 1.44 2.49 4.82; Ni 0.01 4.77 -3.24; Al 0.00 5.64 1.61; Ni 0.01 6.03 -0.77; Al 0.00 4.45 4.23; Al -2.87 0.61 5.48; Al 2.89 0.62 5.48; Ni -1.44 -3.91 4.82; Ni 1.45 -3.91 4.82; Ni -1.44 -1.27 6.15; Ni 1.45 -1.27 6.15; Ni 0.01 -2.90 -5.80; Ni 0.01 3.48 -5.79; Al -1.42 1.55 -6.42; Al 1.44 1.55 -6.42; Al -4.28 -1.00 -5.18; Al 4.30 -1.00 -5.18; Ni -2.85 -2.91 -5.81; Ni 2.87 -2.91 -5.81; Ni 0.01 -5.49 -4.53; Ni 0.01 -0.38 -7.12; Al 0.01 3.18 6.75; Al 0.01 -3.22 6.77; Ni -4.31 -1.29 6.14; Ni 4.32 -1.29 6.14; Ni -1.43 1.28 7.38; Ni 1.44 1.28 7.38; Ni -2.86 -0.38 -7.12; Ni 2.88 -0.38 -7.12; Al -4.29 1.55 -6.43; Al 4.31 1.55 -6.43; Al 0.01 -5.78 5.46; Al -2.85 3.19 6.76; Al 2.87 3.19 6.76; Al 0.01 -0.65 8.05; Al -1.42 -2.29 -7.73; Al 1.44 -2.29 -7.73; Al -2.86 -0.65 8.05; Al 2.88 -0.65 8.05; Ni 0.01 2.17 -8.33; Ni -4.29 1.28 7.37; Ni 4.31 1.29 7.37; Al -1.42 4.11 -7.73; Al 1.44 4.11 -7.73; Ni -2.85 2.17 -8.33; Ni 2.87 2.17 -8.33; Al -1.42 0.27 -9.02; Al 1.44 0.27 -9.02; Ni -1.43 -2.57 8.69; Ni 1.44 -2.57 8.69; Ni 0.01 6.02 -7.12; Ni 0.01 -4.22 -8.33; Al 0.01 1.91 9.30; Ni -1.42 3.82 8.69; Ni 1.44 3.82 8.69; Ni 0.01 -1.61 -9.67; Al 0.01 5.76 8.05; Al -2.86 1.91 9.30; Al 2.88 1.91 9.30; Al -4.29 0.27 -9.02; Al 4.31 0.28 -9.02; Ni -1.42 -0.02 9.96; Ni 1.44 -0.02 9.96; Ni -2.86 -1.60 -9.67; Ni 2.88 -1.60 -9.67; Al 0.01 -4.49 9.31; Al -1.42 2.82 -10.20; Al 1.44 2.82 -10.20; Al 0.01 -1.92 10.60; Ni 0.01 4.80 -9.67; Ni -4.29 -0.02 9.96; Ni 4.31 -0.02 9.96; Al -1.42 -3.59 -10.20; Al 1.44 -3.59 -10.20; Ni 0.01 0.89 -10.95; Al -2.86 -1.92 10.60; Al 2.88 -1.92 10.60; Ni -2.85 0.89 -10.95; Ni 2.88 0.89 -10.95; Al 0.01 4.48 10.60; Ni -1.42 2.58 11.23; Ni 1.44 2.58 11.23; Al -1.42 -1.01 -11.69; Al 1.44 -1.01 -11.69; Al 0.01 0.65 11.83; Ni -1.42 -3.82 11.23; Ni 1.44 -3.82 11.23; Al -2.85 0.65 11.83; Al 2.87 0.65 11.83; Ni 0.01 -5.51 -10.95; Ni 0.01 -2.95 -11.98; Ni 0.01 3.45 -11.98; Al -4.28 -1.01 -11.69; Al 4.31 -1.01 -11.69; Ni -2.85 -2.95 -11.98; Ni 2.87 -2.95 -11.98; Ni -1.42 -1.23 12.53; Ni 1.44 -1.23 12.53; Al -1.42 1.67 -12.84; Al 1.44 1.67 -12.84; Al 0.01 -5.75 11.83; Ni -4.29 -1.23 12.53; Ni 4.31 -1.23 12.53; Al 0.01 -3.17 13.16; Al 0.01 3.23 13.16; Al -1.42 -4.73 -12.84; Al 1.44 -4.73 -12.84; Ni -1.42 1.32 13.65; Ni 1.44 1.32 13.65; Al -2.85 -3.17 13.16; Al 2.87 -3.17 13.16; Ni -1.42 -2.41 -13.93; Ni 1.44 -2.41 -13.93; Al 0.01 -0.50 -14.33; Ni -4.28 1.32 13.65; Ni 4.31 1.32 13.65; Ni -1.42 3.99 -13.93; Ni 1.44 3.99 -13.93; Al -2.85 -0.50 -14.33; Al 2.87 -0.50 -14.33; Al 0.01 5.90 -14.33"}, "run_times": ["relaxations with the learned potential PET-MAD, which propose the guest's sites, 3 runs (128 to 176 atoms): 102 to 300 s each on 16 vCPUs (AMD EPYC).", "r²SCAN relaxation, 14 runs (128 to 176 atoms): 86 to 493 s each on 8 vCPUs (AMD EPYC).", "r²SCAN single point, with a search for lower electronic states, in the DFT code, 4 runs (128 to 176 atoms): 30 to 138 s each on one H200.", "r²SCAN single point, with a search for lower electronic states, in the DFT code (128 atoms): 33 s on one H100.", "PBEsol stresses of the perfect crystal, for its lattice, in the DFT code (2 atoms): 5 s on 16 vCPUs (AMD EPYC).", "PBEsol single point, with a search for lower electronic states, in the DFT code (128 atoms): 26 s on one H100.", "PBEsol single point, with a search for lower electronic states, in the DFT code, 6 runs (128 to 176 atoms): 18 to 46 s each on one H200.", "RPBE stresses of the perfect crystal, for its lattice, in the DFT code (2 atoms): 7 s on 16 vCPUs (AMD EPYC).", "RPBE single point, with a search for lower electronic states, in the DFT code, 7 runs (128 to 176 atoms): 18 to 40 s each on one H200.", "r²SCAN single point, with a search for lower electronic states, in the DFT code, 6 runs (176 atoms): 653 to 1,306 s each on 16 vCPUs (AMD EPYC, Intel Xeon).", "r²SCAN relaxation (176 atoms): 12 s on one H100.", "r²SCAN relaxation, 4 runs (176 atoms): 12 to 22 s each on one H200."]}